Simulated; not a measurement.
{"formula": "AlP3O9", "space_group": "Cc", "property": "refractive index and optical absorption", "method": {"name": "r²SCAN by independent particles, moved to HSE06's gap, without excitons, local fields, phonons or spin–orbit coupling", "program": "dft", "known_error": "In our tests on 54 crystals with direct gaps over 1.2 eV, it missed the refractive index measured below the gap by 3% on average, while Abbe numbers were about a quarter too high, and absorption near the edge was often only half the measured."}, "notes": ["The onsets share the error of HSE06's gap. In our tests on 19 crystals other than halides to which it gave over 6 eV, HSE06 missed the measured gap, mostly an edge of absorption, by 0.65 eV on average, and was usually too narrow.", "The remaining notes are on the crystal's structure and ground state.", "The gap in r²SCAN is typically 20 to 30% too narrow, by our tests."], "values": {"refractive_index_at_long_wavelengths": 1.58, "electronic_permittivity": 2.51, "refractive_index_at_589_nm": 1.59, "refractive_index_at_589_nm_by_polarisation": {"along b": 1.59, "at 58° from a": 1.6, "at 21° from c": 1.6}, "birefringence_at_long_wavelengths": 0.014, "birefringence_at_589_nm": 0.014, "abbe_number": 91, "onset_of_direct_absorption_at_1_per_μm_eV": 8.83, "onset_above_band_gap_eV": 0.84, "onset_of_direct_absorption_at_10_per_μm_eV": 9.76, "direct_absorption_at_589_nm_per_μm": 0, "efficiency_of_an_ideal_solar_cell_0.5_μm_thick_by_direct_absorption_percent": 0.0}, "measured": ["Measured on AlP3O9 (I-43d): refractive index 1.545 (powder, at 589 nm, grain immersion).", "Measured on Al(PO3)3 (amorphous): refractive index 1.531 (at 546.06 nm, melt-quenched glass).", "Measured on Al(PO3)3 (amorphous): refractive index 1.531 (at 546.1 nm)."], "structure": {"cell": {"a": 12.892, "b": 18.735, "c": 9.248, "beta": 126.73}, "sites": [["Al", "4a", 0, 0.0795, 0], ["Al", "4a", 0.0022, 0.4117, 0.004], ["Al", "4a", 0.4812, 0.2552, 0.9687], ["P", "4a", 0.1234, 0.196, 0.3023], ["P", "4a", 0.1254, 0.1359, 0.8094], ["P", "4a", 0.1415, 0.4723, 0.8372], ["P", "4a", 0.2259, 0.3509, 0.7123], ["P", "4a", 0.2511, 0.318, 0.2539], ["P", "4a", 0.2647, 0.0157, 0.7721], ["P", "4a", 0.3521, 0.1371, 0.6578], ["P", "4a", 0.3562, 0.1988, 0.1568], ["P", "4a", 0.3694, 0.4686, 0.6824], ["O", "4a", 0.0119, 0.2121, 0.3057], ["O", "4a", 0.0243, 0.1094, 0.8266], ["O", "4a", 0.045, 0.4638, 0.8745], ["O", "4a", 0.0826, 0.171, 0.6379], ["O", "4a", 0.0917, 0.162, 0.1346], ["O", "4a", 0.1198, 0.4694, 0.2133], ["O", "4a", 0.1276, 0.3034, 0.5641], ["O", "4a", 0.1321, 0.3438, 0.0798], ["O", "4a", 0.1523, 0.0234, 0.1179], ["O", "4a", 0.1517, 0.3984, 0.7646], ["O", "4a", 0.213, 0.264, 0.3488], ["O", "4a", 0.2174, 0.1454, 0.467], ["O", "4a", 0.2179, 0.1889, 0.9703], ["O", "4a", 0.2223, 0.0728, 0.8537], ["O", "4a", 0.2699, 0.4048, 0.6249], ["O", "4a", 0.2819, 0.4764, 0.0237], ["O", "4a", 0.3321, 0.0593, 0.7029], ["O", "4a", 0.3347, 0.2731, 0.2146], ["O", "4a", 0.3406, 0.3182, 0.8782], ["O", "4a", 0.3416, 0.3714, 0.3898], ["O", "4a", 0.3652, 0.1879, 0.7912], ["O", "4a", 0.3684, 0.0256, 0.4318], ["O", "4a", 0.383, 0.1433, 0.2895], ["O", "4a", 0.4063, 0.4992, 0.8558], ["O", "4a", 0.4558, 0.2111, 0.1267], ["O", "4a", 0.4583, 0.1373, 0.6376], ["O", "4a", 0.4784, 0.4473, 0.6771]], "relaxed_in": "r²SCAN", "starting_structure": "a measured one from the Crystallography Open Database"}, "ground_state": {"method": "r²SCAN", "program": "dft", "energy_above_hull_meV_per_atom": 0, "magnetic_order": "none"}, "notes_on_the_results": {"notes": ["Every transition is moved up by 1.23 eV, which makes the least direct gap 8.01 eV, as in HSE06. The band gap in HSE06 is 7.99 eV, and without phonons nothing is absorbed between the two.", "The transition across r²SCAN's least direct gap, at Γ, is weak: its Kane energy 2|p|²/m is 0.03 eV, as a mean over polarisations. That is summed over the 3 transitions within about 0.03 eV of the lowest. The first transition at that point whose mean Kane energy is 1 eV or more lies 0.94 eV higher.", "Direct absorption that is under 1 per μm, but can still matter in a thick piece, begins at the least direct gap of 8.01 eV.", "Some polarisation reaches 1 per μm at 8.65 eV, and at 8.89 eV all of them do, a spread of 0.24 eV. The first polarisation lies at 15° from c and the last along b, 90° apart.", "Up to 15 eV, the mean ε₂, smoothed by 0.1 eV, has a peak of 3.7 at 11.3 eV."]}, "run_times": {"this_property": ["HSE06 single point with band energies (78 atoms, 6 k-points, bands at 5 k-points): 2.0 min on 32 vCPUs (AMD EPYC).", "r²SCAN single point with independent-particle optics (78 atoms, 3×3×3 k-mesh, 447 bands, k·p interpolation between the k-points): 2.8 min on 16 vCPUs (AMD EPYC).", "r²SCAN single point with independent-particle optics (78 atoms, 3×3×3 k-mesh, 1 k-point for the optics, 156 empty bands): 71 s on 16 vCPUs (AMD EPYC).", "Together these used 2.2 vCPU-hours."]}}